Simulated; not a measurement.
{"formula": "PdAgAuAl", "space_group": "P4mm", "property": "orbital make-up of the electronic states", "method": {"name": "r²SCAN, with Löwdin's projections of the states", "program": "our DFT code", "known_error": "In our tests on 61 crystals, our DFT code and VASP agreed within 0.05 eV on a centre and 1 point on a share nine times in ten, but another choice of orbitals often changes a share by 10 to 60% of itself, and typically moves a centre by 0.1 eV, or by 0.3 for an early metal's d and 0.7 for a metal's p."}, "notes": ["Our DFT code projects the states on free atoms' orbitals, made orthogonal by Löwdin's method, and our own script averages over energy, so counts and shares are approximate.", "A shell's centre is the mean energy of the middle 80% of its filled states, over all its element's atoms, and its marks are the means around their 10% and 90% points. Its count includes its share of the bonds, so a formally empty shell has one too.", "Energies are from the Fermi level, and states are counted down to −12 eV, or −17 for Al 3p. A shell may have gaps between its marks, so its centre is a mean and needn't be a level. Weight in a distant band can pull a mark far out, and the centre too.", "Densities of states are of both spins, and are converged to about 5%, except beside narrow peaks and in dips. Those at the Fermi level are averaged over about 0.1 eV, so beside a steep edge they take in its tail.", "These states are calculated without spin–orbit coupling, which would split Au 5d."], "caution": "Some of these results are doubtful; see the notes after them.", "structure": {"cell": {"a": 3.001, "c": 7.052}, "sites": [["Pd", "1a", 0, 0, 0], ["Ag", "1b", 0.5, 0.5, 0.2765], ["Au", "1a", 0, 0, 0.564], ["Al", "1b", 0.5, 0.5, 0.8009]], "relaxed_in": "r²SCAN", "starting_structure": "a calculated one from the Alexandria database"}, "values": {"filled_shells": {"Pd 4d": {"electrons_per_atom": 9.4, "centre_eV": -3.49, "lower_mark_eV": -5.5, "upper_mark_eV": -2.0}, "Ag 4d": {"electrons_per_atom": 9.9, "centre_eV": -4.53, "lower_mark_eV": -5.9, "upper_mark_eV": -3.0}, "Au 5d": {"electrons_per_atom": 9.7, "centre_eV": -5.28, "lower_mark_eV": -6.9, "upper_mark_eV": -3.3}, "Al 3p": {"electrons_per_atom": 2.3, "centre_eV": -4.6, "lower_mark_eV": -8.4, "upper_mark_eV": -0.8}}, "states_at_the_fermi_level_per_eV_per_atom": 0.28, "mean_states_per_eV_per_atom_in_ranges_from_the_fermi_level": {"−1.5 to 0 eV": 0.3, "−0.3 to 0 eV": 0.29, "0 to 0.3 eV": 0.28, "0 to 1.5 eV": 0.25}, "shares_at_the_fermi_level_percent": {"Al 3p": 26, "Pd 4d": 18, "Au 5d": 7, "Ag 4d": 4, "the rest": 45}, "states_at_the_fermi_level_per_eV_per_atom_of_its_element": {"Pd 4d": 0.2, "Ag 4d": 0.044, "Au 5d": 0.078, "Al 3p": 0.3}}, "ground_state": {"method": "r²SCAN", "program": "our DFT code", "energy_above_hull_meV_per_atom": 60, "magnetic_order": "none"}, "notes_on_the_results": {"notes": ["Within 1.5 eV of the Fermi level the density of states, per eV and atom and averaged over about 0.1 eV, is highest (0.36) at the lower end of that range. Within 1.5 eV of the Fermi level it is lowest (0.23) at +1.45 eV.", "The rest of the states lies in shells that aren't named, such as most elements' outer s, or in no orbital, as between the atoms. At the Fermi level it is so large that the named shells are a poor description. Most metals' empty p shells aren't projected on, so their neighbours' counts and shares take in part of that weight."]}, "run_times": {"this_property": ["Our DFT code, r²SCAN single point with density of states (4 atoms, 720 k-points, 4,840-point k-mesh for the density of states): 39 s on 4 vCPUs (AMD EPYC)."]}}